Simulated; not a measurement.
{"formula": "K2Cu2ThTe4", "space_group": "C2/m", "property": "effective masses", "method": {"name": "r²SCAN+rVV10 without spin–orbit coupling or phonons, as the bare bands' conductivity masses, averaged over each edge's carriers at 300 K", "program": "The DFT code and BoltzTraP2 26.3.1", "known_error": "We have no test on the bands of thorium, whose masses depend strongly on the functional."}, "notes": ["A carrier's mass is the harmonic mean over directions.", "The distance to the next band is the least at one k-point, among the states within 0.1 eV of the edge.", "In reality an actinide's 5f bands are much changed by spin–orbit coupling and by correlation, which are left out, so the figures for any edge that is made of them are only a rough guide.", "The remaining notes are on the crystal's structure and ground state.", "r²SCAN+rVV10 puts Cu's and Ag's filled d levels too high, so such a compound's gap is typically 0.6 to 1.1 eV too narrow, and can close."], "values": {"electron_mass_mₑ": 0.59, "electron_masses_by_direction_mₑ": {"along b": 0.4, "at 2° from c": 0.42, "at 2° from the normal to the bc plane": 4.0}, "electron_density_of_states_mass_mₑ": 0.78, "effective_density_of_conduction_states_at_300_K_per_cm3": 1.7e+19, "conduction_bottom_at": "Γ", "distance_to_the_next_conduction_band_eV": 1.03, "hole_mass_mₑ": 0.68, "hole_masses_by_direction_mₑ": {"along b": 0.26, "along a": 1.6, "normal to the ab plane": 34}, "hole_density_of_states_mass_mₑ": 1.6, "effective_density_of_valence_states_at_300_K_per_cm3": 5.2e+19, "valence_top_at": "Γ", "distance_to_the_next_valence_band_eV": 0.25}, "structure": {"cell": {"a": 15.926, "b": 4.374, "c": 8.368, "beta": 109.77}, "sites": [["K", "4i", 0.137, 0, 0.5614], ["Cu", "4i", 0.3204, 0, 0.0073], ["Th", "2a", 0, 0, 0], ["Te", "4i", 0.2055, 0, 0.1835], ["Te", "4i", 0.4778, 0, 0.249]], "relaxed_in": "r²SCAN+rVV10", "starting_structure": "a calculated one from the Alexandria database"}, "ground_state": {"method": "r²SCAN+rVV10", "program": "dft", "energy_above_hull_meV_per_atom": 7, "magnetic_order": "none"}, "run_times": {"this_property": ["r²SCAN+rVV10 single point with band energies, 6 runs (9 atoms, 96 k-points): from 14 s (bands at 58 k-points) to 55 s (bands at 320 k-points) on 16 vCPUs (Intel Xeon), summing to 3.3 min.", "BoltzTraP2, band interpolation and Boltzmann transport (9 atoms, 3 bands, 690 irreducible k-points): 23 s on 4 vCPUs (Intel Xeon).", "Together these used 54 vCPU-minutes."]}}